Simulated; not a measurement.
{"formula": "VRhAl5", "space_group": "P4/mmm", "property": "electric field gradients and quadrupole couplings", "method": {"name": "r²SCAN", "program": "dft", "known_error": "In our tests on 74 crystals, none a known magnet or with a U, 83 quadrupole couplings lay typically 10% from the measured ones, but small ones can be far off, and in four salts with nearly degenerate d orbitals Fe's Mössbauer splittings were mostly 1.6 to 3 times too large."}, "notes": ["The gradients are for atoms at rest. Vzz is the tensor's principal value of largest size. A coupling is the size of eQVzz/h, for the isotope's tabulated quadrupole moment Q (Stone, IAEA, INDC(NDS)-0833, 2021). A site's number counts its element's sites in the structure's order.", "The gradients are those of the magnetic state, whose order, uneven filling of the orbitals or slight distortion can give a site a gradient or an asymmetry that the structure's symmetry forbids. Where it makes a site's atoms differ, the largest is given. An NQR line leaves out the hyperfine field of that order, which would split it.", "The remaining notes are on the crystal's structure and ground state.", "r²SCAN can give a metal moments that are too large, or that the real one lacks, and can choose the wrong order."], "caution": "Some of these results are doubtful; see the notes after them.", "values": {"sites": {"V": {"Vzz_1e21_V_per_m2": 0.25, "asymmetry": 0.0, "isotope": "51V", "quadrupole_coupling_size_MHz": 0.314, "highest_NQR_line_MHz": 0.067}, "Rh": {"Vzz_1e21_V_per_m2": 1.45, "asymmetry": 0.0}, "Al1": {"Vzz_1e21_V_per_m2": -0.33, "asymmetry": 0.0, "Vzz_axis": "along c", "isotope": "27Al", "quadrupole_coupling_size_MHz": 1.16, "highest_NQR_line_MHz": 0.349}, "Al2": {"Vzz_1e21_V_per_m2": 3.34, "asymmetry": 0.69, "Vzz_axis": "at right angles to c", "isotope": "27Al", "quadrupole_coupling_size_MHz": 11.8, "highest_NQR_line_MHz": 3.29}}}, "structure": {"cell": {"a": 4.152, "c": 6.364}, "sites": [["V", "1a", 0, 0, 0], ["Rh", "1b", 0, 0, 0.5], ["Al", "1c", 0.5, 0.5, 0], ["Al", "4i", 0, 0.5, 0.2831]], "relaxed_in": "r²SCAN", "starting_structure": "a calculated one from the Alexandria database"}, "ground_state": {"method": "r²SCAN", "program": "dft", "energy_above_hull_meV_per_atom": 73, "magnetic_order": "ferromagnetic", "kind_of_order_is_decided_in_this_method": false}, "notes_on_the_results": {"notes": ["By Löwdin's projections, Al1's p orbital along the axis of Vzz holds 0.81 electrons, and the two across it 0.81 each on average; Al2's p orbital along the axis of Vzz holds 0.59 electrons, and the two across it 0.78 each on average. These counts move charge from anions to cations, so they compare only between sites with like neighbours, and to about 0.03 electron. In our tests an imbalance of under 0.2 electron followed the gradient poorly.", "At V and Rh, a coarser mesh of k-points may change the gradient by up to a quarter, or by 0.04 × 10²¹ V/m² where it is small.", "The remaining notes are on the crystal's structure and ground state.", "The magnetic order is undecided, since the lowest states are too close to rank with confidence."]}, "run_times": {"this_property": ["r²SCAN single point with electric field gradients, 2 runs (7 atoms, spin-polarised): 21 s (1,690 k-points) and 59 s (3,528 k-points) on 16 vCPUs (Intel Xeon).", "r²SCAN single point (7 atoms, 784 k-points, spin-polarised): 75 s on 4 vCPUs (Intel Xeon).", "Together these used 26 vCPU-minutes."]}}